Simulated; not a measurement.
{"formula": "AuSbI4", "space_group": "C2/c", "property": "Mössbauer parameters", "of": {"nucleus": "197Au"}, "method": {"name": "r²SCAN+rVV10", "program": "dft", "known_error": "Those of linear gold(I) were 11 to 38% too small, and those of square-planar gold(III) up to 1.9 mm/s off, most of all where the measured one is near zero."}, "notes": ["Spin–orbit coupling is left out, which can move the gradients at and beside Au, Sb and I. In our tests it moved some heavy elements' by next to nothing, and Bi's in Bi₂Se₃ by over half.", "The remaining notes are on the crystal's structure and ground state.", "In our tests on compounds of Rh, Ir, Pd, Pt or Au with oxygen or a halogen, the gap in r²SCAN+rVV10 was typically 30 to 50% narrower than HSE06's, which may itself be too wide.", "With spin–orbit coupling a gap in r²SCAN+rVV10 is usually too narrow, so it needn't be nearer the real one than the gap without."], "structure": {"cell": {"a": 7.059, "b": 20.969, "c": 7.397, "beta": 95.09}, "sites": [["Au", "4e", 0, 0.1538, 0.25], ["Sb", "4e", 0, 0.552, 0.25], ["I", "8f", 0.2497, 0.4494, 0.4392], ["I", "8f", 0.2286, 0.3435, 0.9583]], "relaxed_in": "r²SCAN+rVV10", "starting_structure": "a calculated one from the Alexandria database"}, "values": {"sites": {"Au": {"isomer_shift_mm_per_s": null, "quadrupole_splitting_mm_per_s": -4.04, "Vzz_1e21_V_per_m2": -38.1, "asymmetry": 0.05, "Vzz_axis": "towards a neighbouring I"}}}, "ground_state": {"method": "r²SCAN+rVV10", "program": "dft", "energy_above_hull_meV_per_atom": 81, "magnetic_order": "none"}, "notes_on_the_results": {"notes": ["The parameters are for atoms at rest. Velocities are for the γ ray of 77.3 keV. The splitting has the sign of eQVzz, for the ground level's tabulated quadrupole moment Q of +547 mb (Stone, IAEA, INDC(NDS)-0833, 2021).", "At Au the isomer shift comes out as +0.72 mm/s.", "By Löwdin's projections in the DFT code, Au's d orbitals hold 9.79 electrons, and dxy + dx²−y² − (dxz + dyz)/2 − dz² is +0.17, with z along the axis of Vzz. These counts move charge from anions to cations, so they compare only between sites with like neighbours, and to about 0.03 electron. A positive imbalance makes Vzz more positive, but uneven p orbitals, which aren't counted, often outweigh it.", "The isomer shift is against a source in Pt, from the density at the nucleus by a straight line that is fitted to the measured shifts of 12 sites. It misses those by nearly a fifth of their range, so the shift isn't given as a value."]}, "run_times": {"this_property": ["r²SCAN+rVV10 single point with electric field gradients (12 atoms, 72 k-points): 42 s on 4 vCPUs (Intel Xeon).", "r²SCAN+rVV10 single point (12 atoms, 72 k-points): 23 s on 16 vCPUs (Intel Xeon).", "Together these used 8.9 vCPU-minutes."]}}